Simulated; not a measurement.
{"formula": "Ag2GeF7", "space_group": "C2/c", "property": "infrared spectrum", "method": {"name": "r²SCAN, from the harmonic vibrations at Γ and the Born charges, with those charges from Berry phases, and with the electronic permittivity in HSE06", "program": "dft", "known_error": "In our tests of r²SCAN on 200 measured infrared and Raman lines of 41 crystals, half of the frequencies were within 1.6% and nine in ten within 7%, soft ones worst, but no intensity was compared with a measurement; none of those tests was on a magnet."}, "notes": ["In our tests HSE06's electronic permittivity was 5% below the measured one in MnO, and 7 to 25% below PBEsol+U's in four oxides.", "By symmetry, the optical modes are 14Ag + 16Bg, seen in Raman spectra alone; and 13Au + 14Bu, seen in infrared spectra alone.", "Only a few kinds of bond are examined in naming a mode's motion, so it may also stretch others.", "The lines are at their harmonic, transverse frequencies, and a negative one is imaginary. Stability away from Γ wasn't calculated. Intensities are areas, averaged over directions and for a mole of the formula as it's written. A relative one has the largest as 100, and is null where symmetry forbids the line. Brackets give the direction of the field that is absorbed. Only the main shares of the kinetic energy are given.", "The remaining notes are on the crystal's structure and ground state.", "r²SCAN can choose the wrong magnetic order, or give one to a crystal that really has none."], "caution": "Some of these results are doubtful; see the notes after them.", "values": {"infrared_active_lines": 27, "strongest_line_cm-1": null, "as_calculated_for_the_unstable_structure": {"strongest_line_cm-1": 594, "its_intensity_km_per_mol": 380, "total_intensity_km_per_mol": 2337, "highest_polar_longitudinal_frequency_cm-1": 638, "lines": [{"frequency_cm-1": -30, "symmetry": "Bu (⊥ b)", "relative_intensity": 10, "raman_active": false, "kinetic_energy": "F 83%", "motion": "turns GeF₆ groups"}, {"frequency_cm-1": -18, "symmetry": "Bg", "relative_intensity": null, "raman_active": true, "kinetic_energy": "F 73%, Ag 26%", "motion": "turns GeF₆ groups"}, {"frequency_cm-1": 24, "symmetry": "Bg", "relative_intensity": null, "raman_active": true, "kinetic_energy": "Ag 77%, F 16%"}, {"frequency_cm-1": 36, "symmetry": "Bu (⊥ b)", "relative_intensity": 2, "raman_active": false, "kinetic_energy": "Ag 72%, F 26%"}, {"frequency_cm-1": 38, "symmetry": "Au (∥ b)", "relative_intensity": 0, "raman_active": false, "kinetic_energy": "F 53%, Ag 47%"}, {"frequency_cm-1": 42, "symmetry": "Ag", "relative_intensity": null, "raman_active": true, "kinetic_energy": "Ag 81%"}, {"frequency_cm-1": 45, "symmetry": "Bg", "relative_intensity": null, "raman_active": true, "kinetic_energy": "Ag 58%, F 27%, Ge 15%"}, {"frequency_cm-1": 54, "symmetry": "Ag", "relative_intensity": null, "raman_active": true, "kinetic_energy": "Ag 45%, F 31%, Ge 24%"}, {"frequency_cm-1": 61, "symmetry": "Bg", "relative_intensity": null, "raman_active": true, "kinetic_energy": "Ag 52%, F 31%, Ge 17%"}, {"frequency_cm-1": 76, "symmetry": "Au (∥ b)", "relative_intensity": 0, "raman_active": false, "kinetic_energy": "Ag 48%, F 39%"}, {"frequency_cm-1": 86, "symmetry": "Bu (⊥ b)", "relative_intensity": 5, "raman_active": false, "kinetic_energy": "F 80%, Ag 19%"}, {"frequency_cm-1": 92, "symmetry": "Ag", "relative_intensity": null, "raman_active": true, "kinetic_energy": "F 57%, Ag 41%"}, {"frequency_cm-1": 104, "symmetry": "Bg", "relative_intensity": null, "raman_active": true, "kinetic_energy": "F 77%, Ag 23%"}, {"frequency_cm-1": 111, "symmetry": "Au (∥ b)", "relative_intensity": 16, "raman_active": false, "kinetic_energy": "Ag 69%, F 23%"}, {"frequency_cm-1": 112, "symmetry": "Bu (⊥ b)", "relative_intensity": 19, "raman_active": false, "kinetic_energy": "F 41%, Ag 39%, Ge 20%"}, {"frequency_cm-1": 117, "symmetry": "Ag", "relative_intensity": null, "raman_active": true, "kinetic_energy": "Ag 68%, F 27%"}, {"frequency_cm-1": 121, "symmetry": "Bu (⊥ b)", "relative_intensity": 23, "raman_active": false, "kinetic_energy": "F 60%, Ag 29%"}, {"frequency_cm-1": 123, "symmetry": "Bg", "relative_intensity": null, "raman_active": true, "kinetic_energy": "F 68%, Ge 19%"}, {"frequency_cm-1": 126, "symmetry": "Ag", "relative_intensity": null, "raman_active": true, "kinetic_energy": "F 63%, Ag 31%"}, {"frequency_cm-1": 134, "symmetry": "Bg", "relative_intensity": null, "raman_active": true, "kinetic_energy": "F 92%", "motion": "turns GeF₆ groups"}, {"frequency_cm-1": 139, "symmetry": "Au (∥ b)", "relative_intensity": 0, "raman_active": false, "kinetic_energy": "Ag 48%, F 46%"}, {"frequency_cm-1": 154, "symmetry": "Bg", "relative_intensity": null, "raman_active": true, "kinetic_energy": "F 48%, Ag 29%, Ge 23%"}, {"frequency_cm-1": 155, "symmetry": "Bu (⊥ b)", "relative_intensity": 1, "raman_active": false, "kinetic_energy": "F 83%"}, {"frequency_cm-1": 203, "symmetry": "Au (∥ b)", "relative_intensity": 0, "raman_active": false, "kinetic_energy": "F 94%", "motion": "bends GeF₆ groups"}, {"frequency_cm-1": 210, "symmetry": "Ag", "relative_intensity": null, "raman_active": true, "kinetic_energy": "F 94%", "motion": "bends GeF₆ groups"}, {"frequency_cm-1": 222, "symmetry": "Au (∥ b)", "relative_intensity": 2, "raman_active": false, "kinetic_energy": "F 98%", "motion": "bends GeF₆ groups"}, {"frequency_cm-1": 223, "symmetry": "Ag", "relative_intensity": null, "raman_active": true, "kinetic_energy": "F 98%", "motion": "bends GeF₆ groups"}, {"frequency_cm-1": 235, "symmetry": "Bu (⊥ b)", "relative_intensity": 34, "raman_active": false, "kinetic_energy": "F 98%", "motion": "bends GeF₆ groups"}, {"frequency_cm-1": 238, "symmetry": "Bg", "relative_intensity": null, "raman_active": true, "kinetic_energy": "F 98%", "motion": "bends GeF₆ groups"}, {"frequency_cm-1": 282, "symmetry": "Ag", "relative_intensity": null, "raman_active": true, "kinetic_energy": "F 73%, Ag 24%"}, {"frequency_cm-1": 289, "symmetry": "Au (∥ b)", "relative_intensity": 10, "raman_active": false, "kinetic_energy": "F 70%, Ag 29%"}, {"frequency_cm-1": 305, "symmetry": "Bu (⊥ b)", "relative_intensity": 98, "raman_active": false, "kinetic_energy": "F 90%", "motion": "bends GeF₆ groups"}, {"frequency_cm-1": 307, "symmetry": "Bg", "relative_intensity": null, "raman_active": true, "kinetic_energy": "F 90%", "motion": "bends GeF₆ groups"}, {"frequency_cm-1": 320, "symmetry": "Au (∥ b)", "relative_intensity": 3, "raman_active": false, "kinetic_energy": "F 91%", "motion": "bends GeF₆ groups"}, {"frequency_cm-1": 328, "symmetry": "Ag", "relative_intensity": null, "raman_active": true, "kinetic_energy": "F 82%, Ge 15%", "motion": "bends GeF₆ groups"}, {"frequency_cm-1": 329, "symmetry": "Bu (⊥ b)", "relative_intensity": 41, "raman_active": false, "kinetic_energy": "F 67%, Ge 32%", "motion": "bends GeF₆ groups"}, {"frequency_cm-1": 332, "symmetry": "Bg", "relative_intensity": null, "raman_active": true, "kinetic_energy": "F 69%, Ge 26%", "motion": "bends GeF₆ groups"}, {"frequency_cm-1": 338, "symmetry": "Bu (⊥ b)", "relative_intensity": 50, "raman_active": false, "kinetic_energy": "F 71%, Ge 27%", "motion": "bends GeF₆ groups"}, {"frequency_cm-1": 340, "symmetry": "Ag", "relative_intensity": null, "raman_active": true, "kinetic_energy": "F 97%", "motion": "bends GeF₆ groups"}, {"frequency_cm-1": 343, "symmetry": "Bg", "relative_intensity": null, "raman_active": true, "kinetic_energy": "F 76%, Ge 22%", "motion": "bends GeF₆ groups"}, {"frequency_cm-1": 345, "symmetry": "Au (∥ b)", "relative_intensity": 42, "raman_active": false, "kinetic_energy": "F 83%, Ge 17%", "motion": "bends GeF₆ groups"}, {"frequency_cm-1": 351, "symmetry": "Ag", "relative_intensity": null, "raman_active": true, "kinetic_energy": "F 92%", "motion": "bends GeF₆ groups"}, {"frequency_cm-1": 364, "symmetry": "Au (∥ b)", "relative_intensity": 0, "raman_active": false, "kinetic_energy": "F 99%", "motion": "bends GeF₆ groups"}, {"frequency_cm-1": 394, "symmetry": "Bu (⊥ b)", "relative_intensity": 8, "raman_active": false, "kinetic_energy": "F 89%", "motion": "stretches Ag–F"}, {"frequency_cm-1": 404, "symmetry": "Bg", "relative_intensity": null, "raman_active": true, "kinetic_energy": "F 90%", "motion": "stretches Ag–F"}, {"frequency_cm-1": 452, "symmetry": "Bg", "relative_intensity": null, "raman_active": true, "kinetic_energy": "F 99%", "motion": "stretches Ge–F antisymmetrically"}, {"frequency_cm-1": 461, "symmetry": "Bu (⊥ b)", "relative_intensity": 0, "raman_active": false, "kinetic_energy": "F 99%", "motion": "stretches Ge–F antisymmetrically"}, {"frequency_cm-1": 468, "symmetry": "Ag", "relative_intensity": null, "raman_active": true, "kinetic_energy": "F 99%", "motion": "stretches Ge–F antisymmetrically"}, {"frequency_cm-1": 475, "symmetry": "Au (∥ b)", "relative_intensity": 8, "raman_active": false, "kinetic_energy": "F 99%", "motion": "stretches Ge–F antisymmetrically"}, {"frequency_cm-1": 569, "symmetry": "Ag", "relative_intensity": null, "raman_active": true, "kinetic_energy": "F 79%, Ge 21%", "motion": "stretches Ge–F antisymmetrically"}, {"frequency_cm-1": 572, "symmetry": "Au (∥ b)", "relative_intensity": 32, "raman_active": false, "kinetic_energy": "F 81%, Ge 19%", "motion": "stretches Ge–F antisymmetrically"}, {"frequency_cm-1": 593, "symmetry": "Bu (⊥ b)", "relative_intensity": 97, "raman_active": false, "kinetic_energy": "F 75%, Ge 25%", "motion": "stretches Ge–F antisymmetrically"}, {"frequency_cm-1": 594, "symmetry": "Bu (⊥ b)", "relative_intensity": 100, "raman_active": false, "kinetic_energy": "F 75%, Ge 25%", "motion": "stretches Ge–F antisymmetrically"}, {"frequency_cm-1": 597, "symmetry": "Bg", "relative_intensity": null, "raman_active": true, "kinetic_energy": "F 73%, Ge 26%", "motion": "stretches Ge–F antisymmetrically"}, {"frequency_cm-1": 609, "symmetry": "Bg", "relative_intensity": null, "raman_active": true, "kinetic_energy": "F 73%, Ge 27%", "motion": "stretches Ge–F antisymmetrically"}, {"frequency_cm-1": 612, "symmetry": "Ag", "relative_intensity": null, "raman_active": true, "kinetic_energy": "F 94%", "motion": "stretches Ge–F"}, {"frequency_cm-1": 613, "symmetry": "Au (∥ b)", "relative_intensity": 14, "raman_active": false, "kinetic_energy": "F 93%", "motion": "stretches Ge–F"}]}}, "structure": {"cell": {"a": 9.23, "b": 8.053, "c": 9.446, "beta": 113.19}, "sites": [["Ag", "8f", 0.116, 0.1781, 0.1255], ["Ge", "4e", 0, 0.8117, 0.25], ["F", "4e", 0, 0.2857, 0.25], ["F", "8f", 0.0865, 0.026, 0.8951], ["F", "8f", 0.0986, 0.3388, 0.895], ["F", "8f", 0.1682, 0.179, 0.6989]], "relaxed_in": "r²SCAN", "starting_structure": "a calculated one from the Alexandria database"}, "ground_state": {"method": "r²SCAN", "program": "dft", "energy_above_hull_meV_per_atom": 63, "magnetic_order": "antiferromagnetic", "kind_of_order_is_decided_in_this_method": false}, "notes_on_the_results": {"notes": ["The second strongest line, at 305 cm⁻¹, is 98% as strong as the strongest, so a small error could make them change places. No line or strength counts as a value, since the structure is unstable.", "The Born charges, as means over directions and each element's atoms, are 1.28 for Ag, 3.88 for Ge and −0.92 for F. A line's dipole needn't follow from the mean Born charges, since their principal values run from 0.40 to 2.10 for Ag, from 3.12 to 4.69 for Ge and from −1.98 to 1.83 for F.", "An imaginary frequency means that in r²SCAN the crystal would distort along that vibration. Moving the atoms along the vibration at 30i cm⁻¹ would lower the space group to Cc.", "The remaining notes are on the crystal's structure and ground state.", "The crystal's relaxation moved far from the starting structure.", "The magnetic order is undecided, since the lowest states are too close to rank with confidence.", "The gap depends on the order: in r²SCAN and on the same k-points, another state, with a net moment of 1.0 μB per formula unit, has a gap that is 0.12 eV narrower.", "Where a spin is spread over several atoms, as here, the gap in r²SCAN was typically about half of HSE06's in our tests."]}, "run_times": {"this_property": ["r²SCAN finite-difference Γ-point phonons with their ground state, 2 runs (20 atoms, spin-polarised): 45 min (128 k-points) and 3.9 h (512 k-points) on 16 vCPUs.", "r²SCAN single point with Berry-phase polarisation, 31 runs (20 atoms, 144 k-points, spin-polarised): 23 to 46 s each on 16 vCPUs (AMD EPYC), summing to 18 min.", "HSE06 single point (20 atoms, 30 k-points, spin-polarised): 61 s on 16 vCPUs (AMD EPYC).", "HSE06 DFPT permittivity and Born charges with their ground state (20 atoms, 30 k-points, spin-polarised): 83 min on 32 vCPUs (AMD EPYC).", "Together these used 124 vCPU-hours."]}}